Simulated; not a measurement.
{"formula": "As2S3", "space_group": "P-1", "property": "point defect", "of": {"defect": "Ge on As's site", "site": ["As", "2i", 0.0648, 0.1369, 0.3318]}, "method": {"name": "HSE06 supercell at one k-point, with the atoms held where r²SCAN+rVV10 left them after a search in PBEsol, and corrected for its size", "program": "VASP 6.6.1, with our DFT code for the band gap and the permittivities, and pydefect 0.10.1 for the correction", "known_error": "Twenty donors' levels were 0.13 eV from measured ones on average, but the eight deeper than 0.1 eV were 0.3 off and the worst 1.2; it binds localised holes less deeply than our study in r²SCAN, by up to 2 eV in the widest gaps."}, "notes": ["Only the nearest neighbours are listed, so longer bonds may be left out.", "The remaining notes are on the crystal's structure and ground state.", "A real form can lie above another if it is made at high pressure or temperature. DFT can also misrank two forms, as r²SCAN puts rutile above anatase, and hcp Co above bcc.", "The gap in r²SCAN+rVV10 is typically 20 to 30% too narrow, by our tests."], "caution": "Some of these results are doubtful; see the notes after them.", "values": {"host_band_gap_eV": 2.64, "stable_charges": [1, 0, -1], "transition_levels": [{"charges": "+1/0", "above_valence_band_eV": 0.22, "below_conduction_band_eV": 2.42}, {"charges": "0/-1", "above_valence_band_eV": 0.93, "below_conduction_band_eV": 1.71}]}, "structure": {"cell": {"a": 5.759, "b": 8.807, "c": 10.266, "alpha": 77.9, "beta": 76.19, "gamma": 89.85}, "sites": [["As", "2i", 0.0648, 0.1369, 0.3318], ["As", "2i", 0.1881, 0.8271, 0.1626], ["As", "2i", 0.3766, 0.6764, 0.8339], ["As", "2i", 0.3911, 0.3616, 0.6723], ["S", "2i", 0.0543, 0.2759, 0.6262], ["S", "2i", 0.0985, 0.0804, 0.1213], ["S", "2i", 0.2475, 0.4236, 0.881], ["S", "2i", 0.2427, 0.3802, 0.2523], ["S", "2i", 0.311, 0.7761, 0.6228], ["S", "2i", 0.4986, 0.1182, 0.7556]], "relaxed_in": "r²SCAN+rVV10", "starting_structure": "a measured one from the Crystallography Open Database"}, "ground_state": {"method": "r²SCAN+rVV10", "program": "our DFT code", "energy_above_hull_meV_per_atom": 6, "magnetic_order": "none"}, "notes_on_the_results": {"notes": ["Charges from +1 to −1 were calculated, in a supercell of 60 atoms whose images lie 10.5 Å apart. There, at one mean-value k-point, away from Γ, VASP relaxed nine defect structures with PBEsol, and then, with r²SCAN+rVV10, the best at each charge that the defect held. A relaxation stops, often at its first step in the second functional, once it is predicted to gain under 4 meV more in the first or 8 meV in the second, and that gain is counted. One that runs out of steps may have up to 50 meV left. The size correction (after Kumagai and Oba) uses a static permittivity of 5.6 to 9.5 by axis. Of three sites it is on the one that is lowest at a charge of −1, by 0.03 and 0.08 eV in PBEsol. Its other charges were started only there, and on another site its levels may differ. Of the four sites that As has, only three were calculated.", "VASP then ran HSE06 on four of the defect's structures and on the perfect cell, with the atoms held. Those are the states that were stable in r²SCAN or might become so, and the hybrid hasn't tested any other charge. The valence-band top is the perfect cell's highest level, moved by r²SCAN's step from its k-point to the true top, and the gap of 2.6 eV is HSE06's by our DFT code.", "As the Fermi level rises through the gap, the defect's charge goes from +1 to 0, then −1. (+1/0) lies 0.22 eV above the valence-band top and 2.42 eV below the conduction-band bottom. (0/−1) lies 0.93 eV above the valence-band top and 1.71 eV below the conduction-band bottom.", "Counting from the valence-band top, the study from r²SCAN+rVV10's energies, in the same gap, has (+1/0) unsettled at 0.15 eV; (0/−1) at 0.98 eV. That study's energy at a charge of 0 isn't plain r²SCAN's, whose self-interaction tends to spread a carrier. The trapped hole's energy is taken from its orbital, as calculated in the same structure without that carrier.", "At a charge of −1, it has 3 S at 2.39 Å, where As had 3 S at 2.28 Å. At a charge of 0, with one unpaired electron and 57% of the atoms' spin on one Ge and one S, it has 3 S at 2.28 Å, where As had 3 S at 2.28 Å. At a charge of +1, it has 3 S at 2.18 to 2.20 Å, where As had 3 S at 2.28 Å, and lies 0.5 Å off the site.", "With self-interaction taken out, the study in r²SCAN traps a hole 0.98 eV from the valence-band top, at a charge of 0. Methods can differ by half an eV or more on such a carrier, even on one structure.", "HSE06 often makes so wide a gap too narrow, by a few tenths of an eV or, in the widest, by over 2 eV, so levels may lie further from one edge or both than is given, and one just inside the true gap may be missed.", "The remaining notes are on the crystal's structure and ground state.", "The crystal lies 6 meV per atom above another structure of this formula, a measured one (COD 9008211) in space group P2_1/c."]}, "run_times": {"this_property": ["Our DFT code, r²SCAN single point (20 atoms, 24 k-points): 14 s on 4 vCPUs (AMD EPYC).", "Our DFT code, r²SCAN single point (20 atoms, 84 k-points): 11 s on 16 vCPUs (AMD EPYC).", "Our DFT code, r²SCAN single point with band energies, 4 runs (20 atoms): from 8 s (24 k-points, bands at 30 k-points) to 17 s (24 k-points, bands at 85 k-points) on 16 vCPUs (AMD EPYC), summing to 44 s.", "Our DFT code, HSE06 single point with band energies (20 atoms, 24 k-points, bands at 3 k-points): 2.2 min on 32 vCPUs (AMD EPYC).", "Our DFT code, r²SCAN DFPT Γ-point phonons, permittivity and Born charges with their ground state (20 atoms, 36 k-points, further k-points of its own for the field's response): 1.7 min on 16 vCPUs (AMD EPYC).", "pydefect, finite-size charge corrections, 16 runs: 2 to 3 s each on 4 vCPUs, summing to 37 s.", "Its runs, timed or not, include those on the perfect crystal, and the semilocal search for the defect's structures."]}}